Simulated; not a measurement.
{"formula": "C11H17ClPd", "space_group": "P-1", "property": "effective masses", "method": {"name": "r²SCAN+rVV10 without spin–orbit coupling or phonons, as the bare bands' conductivity masses, averaged over each edge's carriers at 300 K", "program": "The DFT code and BoltzTraP2 26.3.1"}, "notes": ["A carrier's mass is the harmonic mean over directions.", "The distance to the next band is the least at one k-point, among the states within 0.1 eV of the edge.", "A density-of-states mass gives the effective density of states at 300 K, and can lie under the conductivity mass where a band isn't parabolic.", "Values are capped at 50 mₑ. A heavier mass is only rough, and the interpolation's noise can make it far too light.", "Coordinates of k are in the reciprocal axes of the conventional cell.", "The remaining notes are on the crystal's structure and ground state.", "In a crystal of molecules, the gap in r²SCAN+rVV10 was typically 35 to 45% narrower than by G₀W₀ in our tests."], "values": {"electron_mass_mₑ": 7.4, "electron_masses_by_direction_mₑ": {"at 9° from [111]": 4.7, "at 13° from [1−10]": 6.4, "at 20° from [11−1]": 28}, "electron_density_of_states_mass_mₑ": 7.0, "effective_density_of_conduction_states_at_300_K_per_cm3": 4.7e+20, "conduction_bottom_at": "zone-boundary point k = (0, 0.5, 0)", "distance_to_the_next_conduction_band_eV": 0.06, "hole_mass_mₑ": "over 50", "hole_masses_by_direction_mₑ": {"at 15° from the normal to the ab plane": 34, "at 11° from a": "over 50", "at 2° from the normal to the ac plane": "over 50"}, "hole_density_of_states_mass_mₑ": 18, "effective_density_of_valence_states_at_300_K_per_cm3": 1.9e+21, "valence_top_at": "zone-boundary point k = (0.5, −0.5, 0)", "distance_to_the_next_valence_band_eV": 0.2}, "structure": {"cell": {"a": 6.565, "b": 7.286, "c": 10.968, "alpha": 81.36, "beta": 73.94, "gamma": 89.95}, "sites": [["Pd", "2i", 0.1625, 0.055, 0.1019], ["C", "2i", 0.0413, 0.6412, 0.7438], ["C", "2i", 0.1643, 0.2626, 0.2249], ["C", "2i", 0.2176, 0.7299, 0.3827], ["C", "2i", 0.224, 0.1576, 0.3381], ["C", "2i", 0.3144, 0.3094, 0.106], ["C", "2i", 0.3387, 0.7247, 0.242], ["C", "2i", 0.3808, 0.9308, 0.1848], ["C", "2i", 0.386, 0.8566, 0.4062], ["C", "2i", 0.4015, 0.0247, 0.2996], ["C", "2i", 0.4131, 0.2548, 0.6317], ["C", "2i", 0.4473, 0.3488, 0.7431], ["H", "2i", 0.0338, 0.541, 0.6796], ["H", "2i", 0.0741, 0.5657, 0.8291], ["H", "2i", 0.0622, 0.79, 0.3945], ["H", "2i", 0.0818, 0.0797, 0.4015], ["H", "2i", 0.1736, 0.7396, 0.6928], ["H", "2i", 0.1979, 0.5933, 0.4429], ["H", "2i", 0.2661, 0.6432, 0.1888], ["H", "2i", 0.2653, 0.2572, 0.3945], ["H", "2i", 0.2776, 0.4132, 0.0341], ["H", "2i", 0.2687, 0.1649, 0.6618], ["H", "2i", 0.3182, 0.3144, 0.8312], ["H", "2i", 0.3524, 0.8958, 0.5019], ["H", "2i", 0.4008, 0.3584, 0.551], ["H", "2i", 0.4608, 0.5003, 0.7173], ["H", "2i", 0.4441, 0.9008, 0.7252], ["H", "2i", 0.4812, 0.2824, 0.0931], ["H", "2i", 0.4757, 0.048, 0.8966], ["Cl", "2i", 0.0942, 0.7906, 0.0121]], "relaxed_in": "r²SCAN+rVV10", "starting_structure": "a measured one from the Crystallography Open Database"}, "ground_state": {"method": "r²SCAN+rVV10", "program": "dft", "energy_above_hull_meV_per_atom": 97, "magnetic_order": "none"}, "notes_on_the_results": {"notes": ["Holes, whose edge lies at the zone-boundary point k = (0.5, −0.5, 0): 34.1 mₑ at 15° from the normal to the ab plane, 83 at 11° from a and 160 at 2° from the normal to the ac plane, with a harmonic mean of 63. Their density-of-states mass, with all bands and valleys, is 17.9 mₑ. At the edge's own wavevector, the next band lies 0.36 eV lower. Among the states within 0.1 eV of the edge, that vertical distance falls to about 0.20 eV."], "on_the_method": {"known_error": "We have no test on crystals of molecules or on bands as narrow as its electrons' and holes', whose masses depend strongly on the functional, and whose real carriers often hop as small polarons."}}, "run_times": {"this_property": ["r²SCAN+rVV10 single point with band energies, 6 runs (60 atoms, 24 k-points): from 10 s (bands at 7 k-points) to 57 s (bands at 296 k-points) on 16 vCPUs (Intel Xeon), summing to 3.6 min.", "BoltzTraP2, band interpolation and Boltzmann transport (60 atoms, 6 bands, 334 irreducible k-points): 5 s on 4 vCPUs (AMD EPYC).", "Together these used 58 vCPU-minutes."]}}